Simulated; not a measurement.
{"formula": "Sr3AgGa", "space_group": "Cmcm", "property": "one free layer's structure and bands, and the energy to peel it off the crystal", "method": {"name": "r²SCAN+rVV10", "program": "dft", "known_error": "In our tests its exfoliation energies lay within the wide scatter of measurements for three crystals and 35% under the one measurement for a fourth, and of gapless layers only graphene has been compared, whose work function it put 0.3 eV too low."}, "notes": ["The layer's values leave out spin–orbit coupling.", "The layer was relaxed with about 14 Å of vacuum between its images, keeping its symmetry, and wasn't tested for distortions or unstable vibrations. Its cell is converged to about 0.3% by its stress, with any steps made between relaxations in fixed cells.", "The space group and the ground state are the bulk crystal's, as are the sizes of the errors in the later notes, though their warnings about the method hold for the layer too."], "caution": "Some of these results are doubtful; see the notes after them.", "values": {"exfoliation_energy_meV_per_Å2": 49.8, "exfoliation_energy_meV_per_atom": 153, "layer_band_gap_eV": 0.0, "layer_states_at_fermi_level_per_eV_per_atom": 0.51, "layer_work_function_eV": 2.8, "layer_magnetic_order": "none", "layer_thickness_between_outermost_nuclei_Å": 7.48, "layer_strain_when_freed_percent": {"least": -0.5, "greatest": -0.4}, "layer_spacing_in_the_crystal_Å": 10.98, "shortest_contact_between_layers_Å": 4.4}, "structure": {"free_layer": {"layer_group_in_its_standard_setting": "p4/nmm", "cell": {"a": 5.508, "b": 5.508, "gamma": 90.0}, "columns": ["element", "x", "y", "height_Å"], "atoms": [["Sr", 0.0, 0.5, -3.738], ["Sr", 0.5, 0.0, -3.738], ["Sr", 0.0, 0.5, 0.0], ["Sr", 0.5, 0.0, 0.0], ["Sr", 0.0, 0.5, 3.738], ["Sr", 0.5, 0.0, 3.738], ["Ag", 0.5, 0.5, -1.94], ["Ag", 0.0, 0.0, 1.94], ["Ga", 0.0, 0.0, -2.018], ["Ga", 0.5, 0.5, 2.018]], "relaxed_in": "r²SCAN+rVV10"}, "bulk_crystal": {"cell": {"a": 5.536, "b": 21.966, "c": 5.532}, "sites": [["Sr", "4c", 0, 0.0779, 0.25], ["Sr", "4c", 0, 0.2491, 0.25], ["Sr", "4c", 0, 0.4197, 0.25], ["Ag", "4c", 0, 0.6629, 0.25], ["Ga", "4c", 0, 0.841, 0.25]], "relaxed_in": "r²SCAN+rVV10", "starting_structure": "a calculated one from the Alexandria database"}}, "ground_state": {"method": "r²SCAN+rVV10", "program": "dft", "energy_above_hull_meV_per_atom": 54, "magnetic_order": "none"}, "notes_on_the_results": {"notes": ["The shortest contact between the crystal's layers is Sr–Sr, which may be partly a chemical bond, unlike those in the van der Waals crystals of our tests."]}, "run_times": {"this_property": ["r²SCAN+rVV10 single point, 6 runs (10 atoms): from 14 s (100 k-points, cell with vacuum) to 41 s (600 k-points) on 16 vCPUs (AMD EPYC), summing to 2.9 min.", "r²SCAN+rVV10 single point (10 atoms, 100 k-points, cell with vacuum): 27 s on 4 vCPUs (AMD EPYC).", "r²SCAN+rVV10 relaxation in a fixed cell, 4 runs (10 atoms, 100 k-points, cell with vacuum): from 13 s (4 steps) to 16 s (3 steps) on 16 vCPUs (AMD EPYC), summing to 58 s.", "r²SCAN+rVV10 single point with band energies (10 atoms, 100 k-points, bands at 57 k-points, cell with vacuum): 17 s on 16 vCPUs (AMD EPYC).", "Together these used 68 vCPU-minutes."]}}